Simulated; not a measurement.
{"series": "B in place of Si at the grain boundaries of WSi2 (C11b)", "what_changes": "the boundary", "about": "These values are gathered from the members' own records, and the series may have further members that aren't given here. A pair of members is compared in the methods that have both. The methods disagree on it if two put it in opposite orders, each by more than any stated margin, and it's otherwise too close to tell if one is within that margin. Signs are counted likewise. A percentage is null where the mean size is within the margin. Agreement between methods doesn't show that they're right.", "quantities": [{"quantity": "segregation energy, in eV: the guest's lowest form at the boundary less its lowest in the bulk, so negative where it's bound", "methods_and_checks": [{"for": ["(103)[010] symmetric tilt boundary", "(211) twin boundary", "(114)[1-10] symmetric tilt boundary"], "about": "r²SCAN relaxations, from a learned potential's search, with the other methods as single points on those structures, scaled to their own lattices. They're at 0 K, with one guest in a small periodic cell. A guest is kept to its named sort of site, in the bulk too, though it may prefer another. In our tests on 6 cases in conducting compounds, twice the area moved the lowest segregation energy by 0.03 eV on average (3% of the mean size, and at most 0.05 eV), and the change in the work of separation by 0.02 eV on average (2% of the mean size, and at most 0.03 eV). Harder searches on other potentials found a form over 0.05 eV lower, in the bulk or at the boundary, in 1 of 20 random cases, and on the faces in 1 of 20. The wider cells were of NiAl, RuAl and TiN, the searches were in those, ZrN and TaN, and neither had a silicide or an antisite. The perfect crystal's energy, from which a segregation energy counts, is corrected to a cell of 432 sites, by a method's own change there, or else by that of r²SCAN (or RPBE, for RPBE+D4). In MoSi2 and WSi2 a defect's energy can converge slowly with the cell's size. So a weak binding's sign may differ at a lower coverage. Too few measurements could be compared to pass or fail our segregation energies in conducting compounds. Against the only one, a loosely measured free energy in NiAl, r²SCAN bound the guest too strongly, by 438% of the measured size."}, {"for": ["(112)[1-10] symmetric tilt boundary"], "about": "r²SCAN relaxations, from a learned potential's search, with the other methods as single points on those structures, scaled to their own lattices. They're at 0 K, with one guest in a small periodic cell. A guest is kept to its named sort of site, in the bulk too, though it may prefer another. In our tests on 6 cases in conducting compounds, twice the area moved the lowest segregation energy by 0.03 eV on average (3% of the mean size, and at most 0.05 eV), and the change in the work of separation by 0.02 eV on average (2% of the mean size, and at most 0.03 eV). Harder searches on other potentials found a form over 0.05 eV lower, in the bulk or at the boundary, in 1 of 20 random cases, and on the faces in 1 of 20. The wider cells were of NiAl, RuAl and TiN, the searches were in those, ZrN and TaN, and neither had a silicide or an antisite. In MoSi2 and WSi2 a defect's energy can converge slowly with the cell's size. So a weak binding's sign may differ at a lower coverage. For Si sites at this twin the two cells' errors mostly cancel, so the perfect crystal's usual cell is kept. Too few measurements could be compared to pass or fail our segregation energies in conducting compounds. Against the only one, a loosely measured free energy in NiAl, r²SCAN bound the guest too strongly, by 438% of the measured size."}], "members": [{"member": "(103)[010] symmetric tilt boundary", "r²SCAN": -0.25, "PBEsol": -0.21, "RPBE": -0.2}, {"member": "(211) twin boundary", "r²SCAN": -1.08, "PBEsol": -1.06, "RPBE": -1.01}, {"member": "(112)[1-10] symmetric tilt boundary", "r²SCAN": -1.51, "PBEsol": -1.46, "RPBE": -1.43}, {"member": "(114)[1-10] symmetric tilt boundary", "r²SCAN": -1.19, "PBEsol": -1.13, "RPBE": -1.12}], "agreement": {"margin": 0.05, "all methods": {"on_each_member's_sign": {"agree": 4, "disagree": 0}, "on_each_pair's_order": {"agree": 6, "disagree": 0}}, "PBEsol against r²SCAN": {"on_each_member's_sign": {"agree": 4, "disagree": 0}, "on_each_pair's_order": {"agree": 6, "disagree": 0}, "mean_difference": 0.0425, "mean_absolute_difference_as_percent_of_the_mean_size": 4.2, "mean_absolute_difference_in_changes_between_members_as_percent_of_their_mean_size": 3.3}, "RPBE against r²SCAN": {"on_each_member's_sign": {"agree": 4, "disagree": 0}, "on_each_pair's_order": {"agree": 6, "disagree": 0}, "mean_difference": 0.0675, "mean_absolute_difference_as_percent_of_the_mean_size": 6.7, "mean_absolute_difference_in_changes_between_members_as_percent_of_their_mean_size": 2.3}}}, {"quantity": "change in the ideal work of separation, in eV for each guest, when the boundary is parted into two free faces, with the guest in its lowest form on or just under either face", "methods_and_checks": ["r²SCAN relaxations, from a learned potential's search, with the other methods as single points on those structures, scaled to their own lattices. They're at 0 K, with one guest in a small periodic cell. A guest is kept to its named sort of site, in the bulk too, though it may prefer another. In our tests on 6 cases in conducting compounds, twice the area moved the lowest segregation energy by 0.03 eV on average (3% of the mean size, and at most 0.05 eV), and the change in the work of separation by 0.02 eV on average (2% of the mean size, and at most 0.03 eV). Harder searches on other potentials found a form over 0.05 eV lower, in the bulk or at the boundary, in 1 of 20 random cases, and on the faces in 1 of 20. The wider cells were of NiAl, RuAl and TiN, the searches were in those, ZrN and TaN, and neither had a silicide or an antisite. Too few measurements could be compared to pass or fail our changes to cohesion in conducting compounds. r²SCAN had the right sign for 0 of 2 guests that mechanical tests find to strengthen NiAl's boundaries, or for 2 of 2 with the guest left where the cut finds it. No other compound was checked."], "members": [{"member": "(103)[010] symmetric tilt boundary", "r²SCAN": -0.3, "PBEsol": -0.17, "RPBE": -0.27}, {"member": "(211) twin boundary", "r²SCAN": 0.88, "PBEsol": 0.93, "RPBE": 0.91}, {"member": "(112)[1-10] symmetric tilt boundary", "r²SCAN": 1.14, "PBEsol": 1.15, "RPBE": 1.16}, {"member": "(114)[1-10] symmetric tilt boundary", "r²SCAN": 0.16, "PBEsol": 0.29, "RPBE": 0.22}], "agreement": {"margin": 0.05, "all methods": {"on_each_member's_sign": {"agree": 4, "disagree": 0}, "on_each_pair's_order": {"agree": 6, "disagree": 0}}, "PBEsol against r²SCAN": {"on_each_member's_sign": {"agree": 4, "disagree": 0}, "on_each_pair's_order": {"agree": 6, "disagree": 0}, "mean_difference": 0.08, "mean_absolute_difference_as_percent_of_the_mean_size": 12.9, "mean_absolute_difference_in_changes_between_members_as_percent_of_their_mean_size": 8.7}, "RPBE against r²SCAN": {"on_each_member's_sign": {"agree": 4, "disagree": 0}, "on_each_pair's_order": {"agree": 6, "disagree": 0}, "mean_difference": 0.035, "mean_absolute_difference_as_percent_of_the_mean_size": 5.6, "mean_absolute_difference_in_changes_between_members_as_percent_of_their_mean_size": 2.4}}}]}